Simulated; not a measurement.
{"formula": "Fe2NiAu", "space_group": "P4/mmm", "property": "magnetocrystalline anisotropy and orbital moments", "method": {"name": "r²SCAN with spin–orbit coupling, in the projected form, by second variation, summed by tetrahedra, without the spins' canting", "program": "dft", "known_error": "On 20 ferromagnetic metals in our tests, given their measured structures and orders, it had the measured easy direction for 16 and the anisotropy constant within a factor of two for 10, but another order can reverse its sign. r²SCAN has no unique form for spins that can tilt. On 60 random magnets with small cells, in the DFT code but with smearing, older PAW data and coarser k-meshes, the spin–orbit part in its multicollinear form, which we trust less, differed from the projected form's by a median of 21%, and had the other sign for 6."}, "notes": ["The anisotropy field is 2K/M, the magnetic hardness is √(K/μ₀M²), and the bound on the energy product is for a coercivity as large as that field.", "With so heavy an element, second variation can be a third off a self-consistent result.", "The anisotropy is for 0 K, and includes the dipolar energy. We haven't tested the orbital moments against measurements.", "The remaining notes are on the crystal's structure and ground state.", "r²SCAN puts the magnetic metals Cr, Fe and Co too low in energy beside many of their compounds, so one that has been made can seem unstable, most of all where that element is among its competing phases.", "r²SCAN can give a metal moments that are too large, or that the real one lacks, and can choose the wrong order."], "structure": {"cell": {"a": 3.67, "c": 3.871}, "sites": [["Fe", "2e", 0, 0.5, 0.5], ["Ni", "1a", 0, 0, 0], ["Au", "1c", 0.5, 0.5, 0]], "relaxed_in": "r²SCAN", "starting_structure": "a calculated one from the Alexandria database"}, "values": {"anisotropy_constant_MJ_per_m3": 2.64, "anisotropy_energy_meV_per_magnetic_atom": 0.29, "easy_axis": "c", "direction_is_clear_of_the_k_point_error": true, "anisotropy_field_T": 4.3, "magnetic_hardness_parameter": 1.19, "bound_on_the_energy_product_kJ_per_m3": 465, "spin_magnetisation_T": 1.53, "orbital_moments_μB": {"spins along c": {"Fe": 0.059, "Ni": 0.036, "Au": 0.05}, "spins along a": {"Fe": 0.057, "Ni": 0.041, "Au": 0.052}}}, "ground_state": {"method": "r²SCAN", "program": "dft", "energy_above_hull_meV_per_atom": 61, "magnetic_order": "ferromagnetic"}, "notes_on_the_results": {"notes": ["Spin–orbit coupling is added to the collinear state by second variation. In r²SCAN the spin moments within atomic spheres are Fe 3.10, Ni 0.84, Au 0.14 μB. The magnetic atoms are taken to be those of Fe and Ni.", "The easy axis is c. Spins at right angles to it, along a, cost 0.286 meV per magnetic atom more, so K = 2.64 MJ/m³, to within about 0.12 from the k-points and how they are summed.", "In meV per magnetic atom, the energy along a less that along c is made of +0.309 from spin–orbit coupling in second variation with smearing, +0.010 from removing the smearing and −0.033 from the dipolar fields between the atoms (without a sample's shape). Half the change in each element's spin–orbit energy is Fe +0.126, Ni −0.079, Au +0.250. That splits what two elements cause together equally between them, and would add up to the first part if second order were exact.", "Orbital moments are means over a site's atoms, projected on orthogonalised (Löwdin) atomic orbitals, in second variation, and positive where parallel to the atom's spin.", "The dipolar part is summed over the spin density of the run without spin–orbit coupling. It leaves out each atom's field on itself, taking an atom to be all the points that lie nearest to it. With touching spheres as the atoms, it would be −0.032 meV per magnetic atom, in place of −0.033.", "In its projected form, r²SCAN sees the spin density only along the direction that is being tested, so a tilt of the spins away from that direction has no exchange field. Symmetry lets the spins cant when they lie along some of these directions. The projected form leaves out the energy of that canting, which can exceed the whole anisotropy, and reverse its sign.", "The finest k-mesh has 18,522 points. The directions' energies are summed on it by tetrahedra, which have no smearing but converge more slowly with the k-mesh. The density, the spin and orbital moments and the elements' shares have a Gaussian smearing of 0.1 eV. The PAW data and the cutoff, of 561 eV, are the defaults of the DFT code."]}, "run_times": {"this_property": ["r²SCAN single point (4 atoms, 686 k-points, spin-polarised): 21 s on 4 vCPUs (Intel Xeon).", "NumPy and SciPy, dipolar sum over the spin density: 2 s on 4 vCPUs (Intel Xeon).", "r²SCAN single point with force-theorem magnetic anisotropy, continued from the converged state, 2 runs (4 atoms, 686 k-points, spin-polarised): 1.8 min (5,488-point k-mesh for the non-self-consistent bands) and 3.3 min (18,522-point k-mesh for the non-self-consistent bands) on 4 vCPUs (Intel Xeon).", "Together these used 22 vCPU-minutes."]}}